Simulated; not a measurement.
{"formula": "SiSeS", "space_group": "Cmmm", "property": "orbital make-up of the electronic states", "method": {"name": "r²SCAN+rVV10, with Löwdin's projections of the states", "program": "our DFT code", "known_error": "In our tests on 61 crystals, our DFT code and VASP agreed within 0.05 eV on a centre and 1 point on a share nine times in ten, but another choice of orbitals often changes a share by 10 to 60% of itself, and typically moves a centre by 0.1 eV, or by 0.3 for an early metal's d and 0.7 for a metal's p."}, "notes": ["Our DFT code projects the states on free atoms' orbitals, made orthogonal by Löwdin's method, and our own script averages over energy, so counts and shares are approximate.", "A shell's centre is the mean energy of the middle 80% of its filled states, over all its element's atoms, and its marks are the means around their 10% and 90% points. Its count includes its share of the bonds, so a formally empty shell has one too.", "Energies are from the valence-band top, and states are counted down to −17 eV. A shell may have gaps between its marks, so its centre is a mean and needn't be a level. Weight in a distant band can pull a mark far out, and the centre too.", "The shares of the highest filled and the lowest empty state are means over any states that are degenerate with them. Those within 0.3 eV can differ, since a flatter band nearby can outweigh that state.", "These states are calculated without spin–orbit coupling, which would split Se 4p.", "The remaining notes are on the crystal's structure and ground state.", "The gap in r²SCAN+rVV10 is typically 20 to 30% too narrow, by our tests."], "caution": "Some of these results are doubtful; see the notes after them.", "values": {"filled_shells": {"Si 3p": {"electrons_per_atom": 2.2, "centre_eV": null, "lower_mark_eV": null, "upper_mark_eV": -2.4}, "Se 4p": {"electrons_per_atom": 4.4, "centre_eV": -2.3, "lower_mark_eV": -5.8, "upper_mark_eV": -0.6}, "S 3p": {"electrons_per_atom": 4.5, "centre_eV": -2.85, "lower_mark_eV": -6.2, "upper_mark_eV": -0.6}}, "shares_within_0.3_eV_of_the_valence_band_top_percent": {"S 3p": 87, "Se 4p": 11, "the rest": 2}, "shares_within_0.3_eV_of_the_conduction_band_bottom_percent": {"Si 3p": 33, "Se 4p": 18, "S 3p": 2, "the rest": 47}, "shares_of_the_highest_filled_state_percent": {"S 3p": 95, "Se 4p": 2, "the rest": 2}, "shares_of_the_lowest_empty_state_percent": {"Si 3p": 26, "Se 4p": 21, "the rest": 53}}, "structure": {"cell": {"a": 9.968, "b": 8.499, "c": 3.508}, "sites": [["Si", "4g", 0.139, 0, 0], ["Se", "4h", 0.2869, 0, 0.5], ["S", "4i", 0, 0.1907, 0]], "relaxed_in": "r²SCAN+rVV10", "starting_structure": "a calculated one from the Alexandria database"}, "ground_state": {"method": "r²SCAN+rVV10", "program": "our DFT code", "energy_above_hull_meV_per_atom": 16, "magnetic_order": "none"}, "notes_on_the_results": {"notes": ["Part of Si 3p lies far down, among the s bands, which pull its lower mark down to −13.4 eV, and can pull its centre too, which comes out at −6.36 eV, so neither is given as a value.", "The rest of the states lies in shells that aren't named, such as most elements' outer s, or in no orbital, as between the atoms. At the conduction-band bottom it is so large that the named shells are a poor description."]}, "run_times": {"this_property": ["Our DFT code, r²SCAN+rVV10 single point with density of states (6 atoms, 112 k-points, 1,296-point k-mesh for the density of states): 10 s on 16 vCPUs (AMD EPYC)."]}}